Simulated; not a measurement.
{"formula": "CaAgZn", "space_group": "Pnma", "property": "optical response and colour of a metal", "method": {"name": "r²SCAN", "program": "dft", "known_error": "In our tests on 21 metals, its reflectance near 633 nm missed the measured one by 4 percentage points in the median, but by 19 to 28 in copper, TiN and AuAl₂, and in an earlier test by 38 in VN."}, "notes": ["The spectrum is that of independent particles, without local fields or spin–orbit coupling. The free electrons' damping isn't calculated, but taken as 0.1 eV. The transitions between bands are smeared by 0.1 eV, and their lifetimes, which would smooth peaks and dips, are left out.", "A reflectance is a flat surface's at normal incidence, and the colour is that of its mirror reflection in daylight. They and ε are means over polarisations. The film is free-standing and has that mean ε, and the sunlight is AM1.5G. The sphere is far smaller than the wavelength, and a value for a range is a mean over photon energy.", "r²SCAN puts the filled d bands of Ag too high, so any transitions from them begin too low, in a true metal by some tenths of an eV.", "The lowest plasmon is taken as the first energy at which ε₁ rises through zero with an ε₂ under 2, or under 5 if that zero is sharp. The strongest peak of energy loss can lie far higher. Over 8 eV ε₁ often grazes zero, so the plasmon can be many eV wide, and another zero could have counted. Its energy hasn't been tested against measurement."], "structure": {"cell": {"a": 7.366, "b": 4.63, "c": 7.667}, "sites": [["Ca", "4c", 0.0027, 0.25, 0.1984], ["Ag", "4c", 0.3077, 0.25, 0.9107], ["Zn", "4c", 0.1856, 0.25, 0.5839]], "relaxed_in": "r²SCAN", "starting_structure": "a calculated one from the Open Quantum Materials Database"}, "values": {"unscreened_plasma_energy_of_free_electrons_eV": 5.17, "least_unscreened_plasma_energy_over_polarisations_eV": 4.5, "polarisation_of_plasmon_and_onset": "along b", "lowest_plasmon_eV": 9.07, "interband_onset_eV": null, "reflectance_percent": {"450 nm": 72, "550 nm": 72, "633 nm": 70, "650 nm": 69}, "permittivity_at_633_nm": {"ε1": -13, "ε2": 16}, "interband_ε2": {"0.5 eV": 66, "0.75 eV": 44, "1 eV": 22, "1.25 eV": 18, "1.5 eV": 21, "2 eV": 15, "3 eV": 4.5, "5 eV": 3.3}, "plasmonic_quality_−ε1/ε2_at_633_nm": 0.84, "colour_CIELAB": {"L*": 88, "a*": -2, "b*": 1, "C*": 2}, "sunlight_absorbed_by_an_opaque_piece_percent": 27, "daylight_through_a_10_nm_film_percent": 31, "width_of_hyperbolic_range_eV": 0.0, "absorption_of_a_small_sphere_in_water_um2_per_um3": {"400 to 700 nm": 25, "700 to 1350 nm": 5.0}, "mean_interband_ε2_from_800_to_2500_nm": 31}, "ground_state": {"method": "r²SCAN", "program": "dft", "energy_above_hull_meV_per_atom": 0, "magnetic_order": "none"}, "notes_on_the_results": {"notes": ["The free electrons' plasma energy is 5.17 eV (4.9 along a, 6.0 along b and 4.5 along c). The plasmon is given for light polarised along b, where the crystal conducts best. That polarisation's ε₁ first rises through zero at 4.70 eV, but with an ε₂ of 3.0 that is too damped to count as a plasmon. With such a loss a zero counts only if its width is under a fifth of its energy, and this one's width is 1.53 eV. The lowest zero that is sharp, or has little loss, is the plasmon at 9.07 eV. By axis, the lowest plasmons are: none under 8 eV (a zero at 4.78 eV is too damped) along a, none under 8 eV (a zero at 4.70 eV is too damped) along b and 4.81 eV along c.", "Up to 8 eV, the mean ε₂ of the transitions between bands has a local peak of 4.1 at 5.4 eV. For light polarised along b, the ε₂ of the transitions between bands is already over 1 at 0.3 eV, the lowest energy that is looked at, so no onset is given. A clear window, in which it stays under 1 just above the plasmon, is looked for only where the plasmon lies under 5 eV.", "At 633 nm, by axis, ε is −8.4 + 17i along a, −16 + 12i along b and −15 + 18i along c. Depending on the polarisation, it reflects 63% along a, 76% along b and 72% along c, a contrast of 14 points by the unrounded values.", "Between 0.5 and 5 eV, a small sphere of it in water absorbs with its most prominent peak at 3.86 eV, where its cross-section for each volume is 138 μm² per μm³ and ε is −3.1 + 2.1i for the polarisation that absorbs most. The sphere's plasmon needs ε₁ near −3.5 and a small ε₂.", "From 5.33 eV to 5.90 eV, ε₁ is negative for one polarisation and positive for another, and that is the widest of several such stretches. But to count as hyperbolic it has to be larger in size than ε₂ in both, and no such range is 0.05 eV wide. Within that stretch it comes nearest at 5.68 eV, where ε is 0.14 + 3.6i along a, −0.53 + 4.4i along b and −0.94 + 3.8i along c."]}, "run_times": {"this_property": ["r²SCAN single point with independent-particle optics (12 atoms, 224 k-points, 112-point k-mesh for the optics, 178 bands, k·p interpolation between the k-points): 99 s on 4 vCPUs (AMD EPYC)."]}}